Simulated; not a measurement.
{"material": "amorphous SiO₂/largely crystalline HfO₂ with an oxide layer of 50% Sc and 50% Zr", "family": "dipole layers between amorphous silica and largely crystalline hafnia", "design": {"dopant": "Sc", "codopant": "Zr", "share": 50}, "added_cations_1e14_per_cm2": {"Sc": 3.63, "Zr": 3.63}, "method": "Learned potentials made this structure. NEP89 quenched the two films, and PET-MAD relaxed them, and then, with every mass set to 25 u, melted the middle of the stack at 5000 K, held it at 3200 K for 4.5 ps, cooled it to 1400 K in 9 ps and then to 100 K, and relaxed it. r²SCAN at 500 eV (PAW, Γ point, dipole correction) then relaxed it for up to 12 steps, towards 0.12 eV/Å. Atoms tagged 0 stayed where the potentials put them, and those tagged 2 moved as one body. The undoped stacks' and crystalline oxides' values were calculated beforehand in the DFT code, with the same PAW files. A threshold shift is the vacuum step of a blank, which is the same stack with a layer of HfO₂, less this stack's.", "check_against_measurements": "This method missed its check: for six elements, differences between mean shifts were 0.32 V off, where 0.25 was allowed and predicting no change gives 0.44. That supports a large change's direction, and not its size. The other quantities are unchecked. Measured with Sc alone, in other stacks: −0.05 V for a whole film of its oxide, with fixed charge taken out (Adachi et al., ECS Transactions 11(4), 157, 2007). No measured shift was compared for Zr.", "limits": "There is no silicon channel, gate metal or fixed charge, and the layer was put at the interface by hand. The potentials have no explicit long-range electrostatics. PET-MAD's energies favour large dipoles more than r²SCAN's do, so it probably exaggerates differences between layers. The slab's free faces can set its gap. The melt's height is fixed by an assumed volume for each oxide, which the added thickness mostly repeats.", "note": "This is one small glass. Its step scatters from glass to glass by 0.6 to 1.2 V, depending on the layer, so only the mean of many is a prediction. A state's shares are as the DFT code divides it among the atoms, and another division would give other shares.", "zero_of_the_shifts": "The blank only adds HfO₂ to HfO₂, which should shift nothing, yet its vacuum step lies 0.26 ± 0.05 V from that of the stack with no layer, for an unknown cause. So the zero of these shifts is unsure by about that much, and those from the blank were mostly more negative than the measured ones. This layer's mean shift is negative from the blank and positive from the stack with no layer, so the calculation doesn't show which way it moves a threshold.", "threshold_shift_of_all_cells_V": {"mean": -0.01, "standard_error": 0.059, "cells": 127, "mean_from_the_stack_with_no_layer": 0.251}, "r2SCAN": {"vacuum_step_hafnia_less_silica_eV": -1.899, "slab_gap_eV": 3.875, "highest_filled_state_shares": {"Si": 0.0, "O": 0.94, "Hf": 0.05, "Zr": 0.01, "Sc": 0.0}, "lowest_empty_state_shares": {"Si": 0.01, "O": 0.34, "Hf": 0.11, "Zr": 0.33, "Sc": 0.21}, "threshold_shift_V": 0.283, "largest_force_left_eV_per_angstrom": 0.084, "dopants": {"Sc": {"effective_coordination_number": 5.16, "oxygen_bond_angstrom": 2.081, "share_of_its_oxygens_on_Si": 0.32, "share_of_its_oxygens_on_Hf": 0.63}, "Zr": {"effective_coordination_number": 5.22, "oxygen_bond_angstrom": 2.07, "share_of_its_oxygens_on_Si": 0.16, "share_of_its_oxygens_on_Hf": 0.68}}, "Si_O_Si_bridges": 42, "oxygens_on_one_Si": 12, "O_O_bonds": 0}, "structure_from_the_learned_potentials": {"cell_angstrom": [10.5, 10.5, 29.0], "elements": "Si O Si O O O O O O Si O O O O Si Si O Si O Si O O O O Si O Si Si O O Si O O Si Si Si O O O Si O Si O O O Si Si Si Si O O O O O O O O O O O Si Si O O Si O O Si O O O O Hf O O O O O O O O O O O Hf Hf Hf O Hf O O O O O Hf Hf O O Hf O Hf O O O Hf O O O O Hf Hf O O Hf O O O O Hf Hf O O Hf Hf O O Hf O O Hf O O O Hf Hf O O O Hf O Hf O Hf O Zr O O O O O Zr O Sc Sc O Sc O O O O Zr O O Zr Sc O", "tags": "1110101011001010111000011000011000001001101011011110011011100010000111001111212221121112122211122121222212112221222121112112111221111221122122221111111111111111111111", "positions_angstrom": [[5.139, 0.086, 12.925], [10.396, 1.643, 10.623], [3.515, 9.73, 15.265], [9.895, 1.526, 6.212], [8.563, 2.67, 12.494], [2.95, 8.216, 5.489], [4.272, 9.548, 13.839], [3.954, 6.67, 8.914], [0.538, 3.436, 12.665], [10.157, 2.166, 12.189], [7.539, 0.433, 5.443], [5.524, 9.154, 5.414], [1.99, 9.233, 14.935], [8.316, 4.594, 7.855], [6.819, 8.91, 10.868], [4.426, 3.384, 8.737], [3.766, 3.442, 12.42], [6.964, 5.289, 8.533], [2.307, 2.256, 10.455], [0.412, 2.685, 6.754], [1.203, 8.597, 7.401], [1.874, 0.763, 8.379], [1.94, 2.366, 6.338], [6.356, 6.738, 7.969], [8.214, 6.139, 11.249], [10.326, 4.081, 6.19], [7.068, 9.426, 5.885], [8.041, 10.284, 8.484], [0.317, 2.795, 8.383], [5.628, 8.376, 9.927], [2.465, 2.03, 16.11], [9.375, 7.399, 7.435], [2.1, 6.208, 6.984], [9.219, 7.242, 5.817], [4.06, 9.236, 6.144], [2.875, 1.327, 7.189], [2.679, 5.692, 14.015], [3.12, 4.274, 8.409], [8.546, 5.795, 5.492], [8.049, 3.921, 13.447], [6.21, 9.698, 12.126], [1.636, 7.568, 6.211], [8.04, 5.328, 12.634], [5.764, 4.244, 8.384], [7.296, 5.482, 10.101], [3.698, 2.32, 11.276], [8.265, 1.59, 6.32], [5.123, 7.709, 8.545], [0.595, 6.862, 10.573], [4.776, 2.85, 10.209], [7.682, 9.998, 10.016], [0.289, 7.352, 5.284], [3.415, 0.221, 6.145], [9.764, 5.996, 10.871], [3.514, 0.805, 15.757], [9.588, 9.929, 8.148], [1.298, 7.306, 11.938], [4.151, 0.9, 11.93], [0.06, 0.881, 13.122], [7.849, 1.303, 7.899], [10.303, 8.498, 8.198], [2.657, 5.803, 8.458], [1.527, 5.975, 9.591], [7.112, 9.356, 7.517], [8.732, 4.411, 6.311], [4.313, 8.902, 7.695], [8.168, 8.371, 5.283], [1.073, 1.818, 9.472], [5.896, 1.038, 13.999], [0.074, 8.158, 9.741], [4.19, 2.051, 7.835], [7.878, 3.098, 5.818], [6.87, 0.942, 15.697], [9.4, 1.018, 17.966], [0.639, 5.917, 20.022], [7.491, 6.467, 15.672], [0.745, 4.246, 23.716], [4.352, 0.669, 20.025], [4.246, 4.246, 23.716], [0.746, 9.495, 23.716], [9.498, 1.837, 21.707], [6.184, 8.88, 18.662], [2.656, 3.068, 14.861], [7.746, 9.494, 23.716], [0.031, 10.302, 14.766], [6.13, 2.169, 19.552], [5.865, 7.115, 19.611], [4.247, 9.494, 23.716], [2.499, 7.005, 19.61], [5.997, 9.812, 21.896], [5.994, 1.839, 21.707], [9.497, 9.811, 21.896], [7.729, 6.315, 20.016], [3.999, 8.286, 19.482], [9.473, 7.186, 19.414], [2.495, 8.344, 23.287], [4.243, 7.054, 23.654], [0.924, 3.163, 19.514], [9.497, 3.095, 23.289], [0.956, 1.323, 16.082], [4.247, 5.68, 22.186], [7.748, 4.245, 23.717], [7.749, 7.053, 23.657], [4.248, 1.805, 23.663], [0.576, 10.032, 18.352], [2.496, 4.564, 21.898], [4.18, 3.143, 19.686], [2.544, 5.664, 18.054], [9.497, 4.559, 21.894], [5.997, 3.094, 23.29], [9.497, 8.344, 23.288], [10.097, 6.304, 17.634], [0.746, 7.053, 23.66], [4.248, 0.432, 22.191], [2.49, 7.09, 21.703], [4.314, 5.778, 20.011], [0.747, 1.804, 23.662], [6.12, 3.74, 18.128], [4.266, 4.5, 18.197], [9.579, 2.579, 16.313], [2.498, 1.842, 21.708], [2.478, 0.247, 18.233], [9.423, 2.262, 19.65], [2.496, 3.096, 23.291], [0.696, 3.855, 16.271], [7.287, 9.564, 16.192], [2.561, 1.846, 19.56], [5.998, 4.562, 21.898], [5.997, 7.088, 21.704], [7.912, 9.912, 18.272], [7.747, 3.156, 20.085], [9.372, 3.627, 18.043], [7.514, 2.726, 16.32], [7.748, 0.43, 22.189], [0.746, 5.681, 22.187], [0.708, 0.713, 20.06], [7.667, 0.621, 19.976], [7.746, 1.803, 23.658], [0.748, 0.432, 22.19], [8.158, 7.82, 17.771], [7.749, 5.679, 22.187], [9.5, 7.087, 21.705], [5.996, 8.345, 23.286], [2.498, 9.816, 21.899], [4.062, 4.32, 14.111], [9.128, 3.933, 14.713], [4.739, 4.533, 16.064], [7.74, 7.693, 11.416], [6.147, 0.869, 17.769], [1.18, 8.26, 18.927], [0.71, 4.663, 18.113], [10.171, 9.268, 16.671], [4.408, 9.95, 18.402], [6.303, 7.859, 16.659], [2.886, 2.793, 17.522], [0.897, 4.421, 14.318], [8.864, 0.92, 15.23], [0.239, 6.247, 14.944], [9.419, 9.189, 19.407], [9.971, 8.501, 14.214], [6.731, 4.592, 16.288], [5.64, 6.25, 17.771], [6.528, 3.993, 14.175], [9.392, 7.406, 15.96], [1.374, 7.463, 13.841], [4.383, 8.951, 16.416]]}, "structure_after_r2SCAN": {"cell_angstrom": [10.5, 10.5, 29.0], "elements": "Si O Si O O O O O O Si O O O O Si Si O Si O Si O O O O Si O Si Si O O Si O O Si Si Si O O O Si O Si O O O Si Si Si Si O O O O O O O O O O O Si Si O O Si O O Si O O O O Hf O O O O O O O O O O O Hf Hf Hf O Hf O O O O O Hf Hf O O Hf O Hf O O O Hf O O O O Hf Hf O O Hf O O O O Hf Hf O O Hf Hf O O Hf O O Hf O O O Hf Hf O O O Hf O Hf O Hf O Zr O O O O O Zr O Sc Sc O Sc O O O O Zr O O Zr Sc O", "tags": "1110101011001010111000011000011000001001101011011110011011100010000111001111212221121112122211122121222212112221222121112112111221111221122122221111111111111111111111", "positions_angstrom": [[5.007, -0.035, 12.834], [10.314, 1.541, 10.544], [3.335, 9.573, 15.13], [9.895, 1.526, 6.212], [8.397, 2.577, 12.369], [2.95, 8.216, 5.489], [4.107, 9.415, 13.707], [3.954, 6.67, 8.914], [0.385, 3.285, 12.6], [9.988, 2.042, 12.097], [7.539, 0.433, 5.443], [5.524, 9.154, 5.414], [1.808, 9.082, 14.816], [8.316, 4.594, 7.855], [6.827, 8.875, 10.86], [4.426, 3.384, 8.737], [3.676, 3.259, 12.4], [6.959, 5.291, 8.517], [2.236, 2.22, 10.441], [0.412, 2.685, 6.754], [1.203, 8.597, 7.401], [1.874, 0.763, 8.379], [1.94, 2.366, 6.338], [6.349, 6.734, 7.937], [8.194, 6.1, 11.244], [10.326, 4.081, 6.19], [7.068, 9.426, 5.885], [8.041, 10.284, 8.484], [0.317, 2.795, 8.383], [5.639, 8.349, 9.915], [2.261, 1.848, 15.982], [9.375, 7.399, 7.435], [2.1, 6.208, 6.984], [9.219, 7.242, 5.817], [4.06, 9.236, 6.144], [2.875, 1.327, 7.189], [2.519, 5.537, 13.962], [3.12, 4.274, 8.409], [8.546, 5.795, 5.492], [7.891, 3.81, 13.353], [6.179, 9.621, 12.131], [1.636, 7.568, 6.211], [7.974, 5.25, 12.601], [5.764, 4.244, 8.384], [7.276, 5.482, 10.083], [3.646, 2.202, 11.206], [8.265, 1.59, 6.32], [5.124, 7.702, 8.532], [0.566, 6.83, 10.548], [4.741, 2.823, 10.205], [7.684, 9.976, 10.018], [0.289, 7.352, 5.284], [3.415, 0.221, 6.145], [9.749, 5.955, 10.883], [3.326, 0.632, 15.646], [9.588, 9.929, 8.148], [1.292, 7.276, 11.896], [4.078, 0.739, 11.764], [-0.173, 0.728, 13.014], [7.849, 1.303, 7.899], [10.303, 8.498, 8.198], [2.657, 5.803, 8.458], [1.509, 5.955, 9.571], [7.112, 9.356, 7.517], [8.732, 4.411, 6.311], [4.313, 8.902, 7.695], [8.168, 8.371, 5.283], [1.025, 1.778, 9.448], [5.671, 0.955, 13.934], [0.042, 8.134, 9.736], [4.19, 2.051, 7.835], [7.878, 3.098, 5.818], [6.66, 0.76, 15.604], [9.182, 0.793, 17.843], [0.406, 5.687, 19.896], [7.282, 6.274, 15.569], [0.505, 4.017, 23.586], [4.116, 0.435, 19.899], [4.006, 4.017, 23.586], [0.506, 9.266, 23.587], [9.258, 1.608, 21.577], [5.966, 8.651, 18.536], [2.474, 2.916, 14.77], [7.506, 9.265, 23.586], [-0.183, 10.12, 14.632], [5.901, 1.95, 19.438], [5.628, 6.888, 19.472], [4.008, 9.266, 23.586], [2.266, 6.774, 19.477], [5.757, 9.583, 21.767], [5.755, 1.61, 21.577], [9.258, 9.583, 21.766], [7.492, 6.104, 19.882], [3.762, 8.052, 19.326], [9.238, 6.972, 19.274], [2.256, 8.115, 23.157], [4.003, 6.826, 23.524], [0.699, 2.934, 19.397], [9.257, 2.866, 23.159], [0.756, 1.133, 15.935], [4.007, 5.451, 22.056], [7.509, 4.016, 23.587], [7.509, 6.824, 23.527], [4.008, 1.576, 23.534], [0.354, 9.8, 18.229], [2.256, 4.335, 21.768], [3.945, 2.914, 19.582], [2.32, 5.436, 17.934], [9.258, 4.33, 21.764], [5.757, 2.866, 23.16], [9.258, 8.115, 23.158], [9.856, 6.08, 17.509], [0.507, 6.824, 23.531], [4.008, 0.204, 22.061], [2.251, 6.861, 21.573], [4.081, 5.553, 19.885], [0.507, 1.575, 23.532], [5.902, 3.533, 18.052], [4.037, 4.262, 18.085], [9.373, 2.375, 16.194], [2.258, 1.613, 21.578], [2.252, 0.015, 18.105], [9.201, 2.034, 19.526], [2.257, 2.868, 23.161], [0.496, 3.639, 16.183], [7.067, 9.367, 16.073], [2.33, 1.616, 19.426], [5.758, 4.333, 21.768], [5.758, 6.859, 21.575], [7.694, 9.699, 18.152], [7.527, 2.92, 19.971], [9.151, 3.41, 17.93], [7.307, 2.533, 16.22], [7.508, 0.201, 22.059], [0.506, 5.453, 22.057], [0.476, 0.484, 19.933], [7.433, 0.391, 19.86], [7.507, 1.574, 23.529], [0.508, 0.203, 22.06], [7.949, 7.625, 17.641], [7.509, 5.45, 22.057], [9.26, 6.858, 21.575], [5.757, 8.116, 23.157], [2.258, 9.587, 21.769], [3.916, 4.175, 14.05], [8.949, 3.753, 14.632], [4.565, 4.28, 15.99], [7.743, 7.66, 11.42], [5.929, 0.659, 17.657], [0.939, 8.02, 18.798], [0.473, 4.453, 18.014], [9.966, 9.06, 16.541], [4.188, 9.725, 18.275], [6.092, 7.664, 16.524], [2.673, 2.568, 17.416], [0.74, 4.252, 14.254], [8.648, 0.712, 15.127], [0.074, 6.07, 14.87], [9.195, 8.971, 19.29], [9.792, 8.309, 14.091], [6.551, 4.407, 16.23], [5.441, 6.033, 17.635], [6.371, 3.892, 14.074], [9.186, 7.211, 15.825], [1.24, 7.295, 13.794], [4.174, 8.754, 16.272]]}, "run_times": ["melt and quench of 2 cells with the learned potential PET-MAD, 64 runs (166 atoms): 2,042 to 5,586 s each on 4 vCPUs (AMD EPYC, Intel Xeon).", "r²SCAN relaxation, 128 runs (166 atoms): 121 to 901 s each on 16 vCPUs (AMD EPYC, Intel Xeon).", "HSE06 single point, 4 runs (166 atoms): 577 to 1,641 s each on 16 vCPUs (AMD EPYC, Intel Xeon)."]}